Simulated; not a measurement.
{"formula": "Zr4ZnAlN2", "space_group": "P-6m2", "property": "Bader charges", "method": {"name": "r²SCAN, with Bader's analysis of the density", "program": "our DFT code", "known_error": "In our tests on over 100 crystals, our DFT code's and VASP's mean charges of an element differed by 0.01 e in the median, and by about 0.3 e at most, in perchlorates, where our DFT code's match a calculation with all the electrons."}, "notes": ["Sites are numbered by element in the order of the structure's list, and are given only where an element's atoms differ by 0.05 e or more.", "A Bader charge is not an oxidation state: in a salt it's usually smaller, and in an alloy it also counts how the atoms share the space.", "Our own script averages the atoms' charges, and gives any maximum of the density on a bond between two like atoms of a non-metal or metalloid to those atoms.", "Electrons between the atoms, as in an electride, count as an atom's unless the density has a maximum there."], "structure": {"cell": {"a": 3.265, "c": 14.139}, "sites": [["Zr", "2g", 0, 0, 0.3364], ["Zr", "2h", "1/3", "2/3", 0.1582], ["Zn", "1a", 0, 0, 0], ["Al", "1d", "1/3", "2/3", 0.5], ["N", "2i", "2/3", "1/3", 0.2452]], "relaxed_in": "r²SCAN", "starting_structure": "a calculated one from the Open Quantum Materials Database"}, "values": {"mean_charges_e": {"Zr": 1.51, "Zn": -1.15, "Al": -0.96, "N": -1.96}, "charges_of_unlike_sites_e": {"Zr1": 1.43, "Zr2": 1.59}, "mean_basin_volumes_Å3": {"Zr": 14.6, "Zn": 23.3, "Al": 24.1, "N": 12.4}}, "ground_state": {"method": "r²SCAN", "program": "our DFT code", "energy_above_hull_meV_per_atom": 87, "magnetic_order": "none"}, "run_times": {"this_property": ["Our DFT code, r²SCAN single point with Bader charges (8 atoms, 900 k-points): 31 s on 4 vCPUs (AMD EPYC)."]}}